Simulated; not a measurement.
{"reaction": "[Ni(NH₃)₂(H₂O)₄]²⁺ + NH₃ ⇌ [Ni(NH₃)₃(H₂O)₃]²⁺ + H₂O", "what": "Binding of NH₃, to give Ni(II) with 3 × ammonia, at a net charge of +2", "ligand": {"name": "ammonia", "as_a_neutral_molecule": "NH₃", "SMILES_without_its_movable_protons,_and_with_its_donors_numbered": "[NH3:1]"}, "about": "An equilibrium in water at 25 °C and infinite dilution, of the sort that decides what wet etches, cleans and polishes dissolve and keep in solution. A complex here has one central atom, and is given in its lowest form found, with whatever number of bound waters that has. Ions and ligands are crossed to fill series, so many of these species would really precipitate, polymerise or react further, or form too slowly to be seen, and none of that is considered.", "series": ["Binding of NH₃, to give M(II) with 3 × ammonia, at a net charge of +2", "Binding of L, with a charge of 0, to give Ni(II) with 3 × L, at a net charge of +2", "Binding of NH₃, to give Ni(II) with n × ammonia, at a net charge of +2"], "method": {"solvent": "There are two models of the water, both inside a continuum. The fuller one gives each solute 12 explicit outer waters, beyond any that are bound to its centre. The other has no outer waters. The continuum has no hydrogen bonds, and hydrates small or highly charged ions too weakly, so without outer waters a reaction that neutralises charge is often too favourable by many powers of ten.", "structures": "The learned potential OrbMol-v2, with a cheap continuum and corrections from DFT, searched the number of bound waters, the donors, the protons' places, the shape and the conformation. The lowest forms were then relaxed in B3LYP-D4 by PySCF, in C-PCM water with SMD's radii, with def2-SVP on H to F, def2-TZVP on heavier atoms (less the main groups' f functions), and diffuse functions on N, chalcogens and halogens. They were ranked by their free energy in ωB97M-V, the main method, less 8 kJ/mol for each bound water, which is our estimate of its gain from outer waters. The lowest was given outer waters, as were any close second and any likely form with one or two more bound waters, which may last only among outer ones. The lowest of those was then taken, by that method and the potential's vibrations, or by DFT's own where those were in doubt. It's used in every method. The model with no outer waters uses the form from which that cluster was begun, which needn't be its own lowest. Except under its clusters, a species is described below as it is with no outer waters.", "outer_waters": "The learned potential searched about 250 arrangements of the outer waters on that form, and B3LYP-D4 relaxed the whole of the likeliest cluster in which the solute keeps its protons and ligands. Its vibrations are from one-sided differences of DFT's forces, less the potential's estimate of their anharmonic error. A solute X has the chemical potential of X(H₂O)₁₂, less that of (H₂O)₁₂ at a twelfth of the liquid's concentration. One minimum so stands for the liquid's many arrangements. Bound waters may come off as it relaxes, which leaves more than 12 outer ones, and those further ones are subtracted at water's own chemical potential. The solute's conformation isn't searched again among the waters, so it may keep an inner hydrogen bond that they would really open. A free ligand, or an ion with only water's ligands, usually has the mean of two or three independent searches. Any CCSD(T) value with outer waters is ωB97M-V's, plus what CCSD(T) changes in the reaction without them, in which each proton is for this counted as H₃O⁺ less H₂O. There is none if a species has another form among the waters.", "free_energies": "All methods share the terms for nuclear motion: a rigid rotor with B3LYP-D4's unscaled harmonic vibrations, from differences of its forces, with Grimme's free-rotor entropy for modes under about 100 cm⁻¹. Small imaginary wavenumbers, which waters' nearly free turns often give, count as real. The terms include the spin's multiplicity and the symmetry number, which for a complex and its clusters is that of its donors on the nearest ideal polyhedron, halved if it's chiral and its ligand isn't. A linear complex has the whole molecule's, if that is larger. Other forms, conformers and orbital degeneracy aren't counted. Solutes are at 1 mol/L, and water is the pure liquid.", "energies": "Final energies are single points by PySCF, in the def2-TZVPD basis with density fitting, in SMD's continuum of water at 25 °C, with SMD18's radii for Br and I and at least 2 Å for each metal. Elements past Kr have def2's scalar-relativistic core potentials, and there is no other relativity, no spin–orbit coupling and no counterpoise correction. The second continuum is C-PCM, with 1.2 times the van der Waals radii (1.32 Å for H, and at least 2.4 Å for metals) and no surface tensions. The values in a vacuum are on the same structures. There most ions with two or more negative charges don't bind their last electrons, which only the basis holds in. Open shells are unrestricted. Several fillings of the centre's open shell were tried where its levels lie close.", "water": "With outer waters, a water molecule's chemical potential is the step from (H₂O)₁₂ to (H₂O)₁₃, by the means of about 16 searches of each. Without them, it's that of one molecule in the continuum, at 55.34 mol/L.", "properties": "Charges, spins and Wiberg's bond orders are of ωB97M-V's orbitals in SMD, in intrinsic atomic orbitals that are built on the free atoms' Hartree–Fock orbitals. The frontier levels are that calculation's too, where the lowest empty one is often a diffuse state, and the dipole is about the centre of mass.", "tests": "Of 464 species that were searched again with twice the starts, 13 came out over 14 kJ/mol lower with outer waters, which is 2.5 powers of ten in a constant, and 13 as much higher. The largest fall was 25 kJ/mol. Of 925 searches of outer waters on ions that had several, 1 ended over 25 kJ/mol above their middle one, or the lower of two. Such a stray is left out, but wouldn't be noticed in a complex with a ligand, which nearly always has only one. In 189 reactions with no outer waters, ωB97M-V/def2-QZVPPD was 2.9 kJ/mol from the main method on average (4.2% of their free energies' mean size). In 189 reactions with no outer waters, ωB97M-V by Psi4 was 0.9 kJ/mol from the main method on average (1.3% of their free energies' mean size).", "runs": "The runs below include those on rival forms, whose warnings needn't apply to the forms that are used."}, "results": [{"model": "with 12 outer waters", "equation": "[Ni(NH₃)₂(H₂O)₄]²⁺ + NH₃ ⇌ [Ni(NH₃)₃(H₂O)₃]²⁺ + H₂O", "known_error": "Against 553 binding constants that were measured, or follow from measured constants, ωB97M-V's values with 12 outer waters were 2.5 powers of ten off on average (50% of their mean size), with a mean error of +1.8. The other methods' average misses were: PBE0-D3(BJ) 3.3, r²SCAN-D4 2.9, CCSD(T) 2.5 (on 131). Between like-charged cases that differ only in the ion or the ligand, the 2741 changes were off by 67% of their measured mean size, and 92% of the 1754 of a power of ten or more had the right sign. Within one oxidation state, the 2708 changes were off by 67% of their measured mean size, and 92% of the 1736 of a power of ten or more had the right sign. The check of ωB97M-V, whose marks were 2 powers of ten, 50% and 85%, was missed. For the 270 with a ligand that we class, like this one, as binding by one donor, the mean error was +0.3, with a standard deviation of 1.9. For the 78 with this case's charges, the mean error was +2.4, with a standard deviation of 1.8. For the 43 with this ion, the mean error was +3.4, with a standard deviation of 2.5. For the 23 with this ligand, the mean error was +1.3, with a standard deviation of 1.1.", "scatter": "Independent searches of one solute's outer waters scatter by about 6 kJ/mol, which here is a standard deviation of about 1.5 in the value.", "log₁₀ K of binding": {"ωB97M-V": 2.8, "PBE0-D3(BJ)": 3.4, "r²SCAN-D4": 3.5}, "agreement": "The 3 methods agree in sign, and span 0.7, or 25% of ωB97M-V's value. They share the structures and the model of the water, whose errors aren't in that spread."}, {"model": "with no outer waters", "equation": "[Ni(NH₃)₂(H₂O)₄]²⁺ + NH₃ ⇌ [Ni(NH₃)₃(H₂O)₃]²⁺ + H₂O", "known_error": "Against 553 binding constants that were measured, or follow from measured constants, ωB97M-V's values with no outer waters were 9.3 powers of ten off on average (185% of their mean size), with a mean error of +9.3. The other methods' average misses were: PBE0-D3(BJ) 10.0, r²SCAN-D4 10.1, LC-ωPBE-D3(BJ) 10.4, CCSD(T) 9.1 (on 188). Between like-charged cases that differ only in the ion or the ligand, the 2741 changes were off by 121% of their measured mean size, and 93% of the 1754 of a power of ten or more had the right sign. Within one oxidation state, the 2708 changes were off by 120% of their measured mean size, and 93% of the 1736 of a power of ten or more had the right sign. The check of ωB97M-V, whose marks were 2 powers of ten, 50% and 85%, was missed. For the 270 with a ligand that we class, like this one, as binding by one donor, the mean error was +6.9, with a standard deviation of 5.1. For the 78 with this case's charges, the mean error was +4.3, with a standard deviation of 3.5. For the 43 with this ion, the mean error was +9.3, with a standard deviation of 5.4. For the 23 with this ligand, the mean error was +3.0, with a standard deviation of 1.5.", "log₁₀ K of binding": {"ωB97M-V": 4.0, "PBE0-D3(BJ)": 4.8, "r²SCAN-D4": 4.3, "LC-ωPBE-D3(BJ)": 5.1}, "agreement": "The 4 methods agree in sign, and span 1.1, or 27% of ωB97M-V's value. They share the structures and the model of the water, whose errors aren't in that spread.", "in_another_continuum": {"ωB97M-V in C-PCM": 4.0}}], "free_energy's_parts_kJ_per_mol": {"ωB97M-V energy in a vacuum": -45.7, "ωB97M-V SMD solvation": 8.1, "B3LYP-D4 nuclear motion, with spin and symmetry": 14.7, "total with no outer waters": -22.9, "ωB97M-V change to the model with outer waters": 6.7, "total with 12 outer waters": -16.2}, "species": [{"species": "[Ni(NH₃)₂(H₂O)₄]²⁺", "spin": "triplet", "spins_tried": ["triplet", "singlet"], "ωB97M-V_⟨S²⟩": 2.003, "coordination_number": 6, "shape": "octahedral", "opposite_each_other": ["H₂O and H₂O", "H₂O and NH₃", "H₂O and NH₃"], "bonds_to_the_centre": [{"donor": "NH₃", "B3LYP-D4_lengths_Å": [2.076, 2.077], "ωB97M-V_bond_orders": [0.24, 0.24]}, {"donor": "H₂O", "B3LYP-D4_lengths_Å": [2.126, 2.127, 2.133, 2.14], "ωB97M-V_bond_orders": [0.15, 0.15, 0.14, 0.14]}], "ωB97M-V_charges_e": {"Ni": 1.37, "NH₃, on average": 0.14, "H₂O, on average": 0.09}, "ωB97M-V_spin_on_the_centre": 1.75, "most_positive_proton": {"on": "O", "ωB97M-V_charge_e": 0.432, "B3LYP-D4_bond_length_Å": 0.971}, "ωB97M-V_levels_eV": {"highest filled": -10.132, "lowest empty": 0.459}, "ωB97M-V_dipole_D": 2.5, "ωB97M-V_SMD_solvation_energy_kJ_per_mol": -873.0, "B3LYP-D4_zero_point_energy_kJ_per_mol": 458.7, "symmetry_number": 2, "searched": {"relaxations by the learned potential": 704, "constitutions ranked by DFT": 21, "forms that DFT began to relax": 22}, "its_clusters_with_outer_waters": [{"hydrogen_bonds_given_to_the_outer_waters": 10, "hydrogen_bonds_taken_from_them": 3, "ωB97M-V_charge_on_them_e": 0.4, "B3LYP-D4_bonds_to_the_centre_Å": {"NH₃": [2.083, 2.089], "H₂O": [2.13, 2.133, 2.152, 2.156]}, "ωB97M-V_chemical_potential_less_that_with_no_outer_waters_kJ_per_mol": -8.0}]}, {"species": "NH₃", "spin": "singlet", "most_positive_proton": {"on": "N", "ωB97M-V_charge_e": 0.304, "B3LYP-D4_bond_length_Å": 1.023}, "ωB97M-V_most_negative_donor's_charge_e": -0.91, "ωB97M-V_levels_eV": {"highest filled": -10.225, "lowest empty": 1.528}, "ωB97M-V_dipole_D": 2.06, "ωB97M-V_SMD_solvation_energy_kJ_per_mol": -13.8, "B3LYP-D4_zero_point_energy_kJ_per_mol": 88.7, "symmetry_number": 3, "searched": {"relaxations by the learned potential": 88, "constitutions ranked by DFT": 1, "forms that DFT began to relax": 1}, "its_clusters_with_outer_waters": [{"hydrogen_bonds_given_to_the_outer_waters": 0, "hydrogen_bonds_taken_from_them": 1, "ωB97M-V_charge_on_them_e": -0.11, "ωB97M-V_chemical_potential_less_that_with_no_outer_waters_kJ_per_mol": 13.4}, {"hydrogen_bonds_given_to_the_outer_waters": 0, "hydrogen_bonds_taken_from_them": 1, "ωB97M-V_charge_on_them_e": -0.12, "ωB97M-V_chemical_potential_less_that_with_no_outer_waters_kJ_per_mol": 7.4}, {"hydrogen_bonds_given_to_the_outer_waters": 1, "hydrogen_bonds_taken_from_them": 1, "ωB97M-V_charge_on_them_e": -0.1, "ωB97M-V_chemical_potential_less_that_with_no_outer_waters_kJ_per_mol": 12.0}]}, {"species": "[Ni(NH₃)₃(H₂O)₃]²⁺", "spin": "triplet", "spins_tried": ["triplet", "singlet"], "ωB97M-V_⟨S²⟩": 2.004, "coordination_number": 6, "shape": "octahedral", "opposite_each_other": ["H₂O and NH₃", "H₂O and NH₃", "H₂O and NH₃"], "bonds_to_the_centre": [{"donor": "NH₃", "B3LYP-D4_lengths_Å": [2.091, 2.091, 2.091], "ωB97M-V_bond_orders": [0.23, 0.23, 0.23]}, {"donor": "H₂O", "B3LYP-D4_lengths_Å": [2.162, 2.163, 2.163], "ωB97M-V_bond_orders": [0.13, 0.13, 0.13]}], "ωB97M-V_charges_e": {"Ni": 1.35, "NH₃, on average": 0.14, "H₂O, on average": 0.08}, "ωB97M-V_spin_on_the_centre": 1.74, "most_positive_proton": {"on": "O", "ωB97M-V_charge_e": 0.429, "B3LYP-D4_bond_length_Å": 0.971}, "ωB97M-V_levels_eV": {"highest filled": -10.092, "lowest empty": 0.533}, "ωB97M-V_dipole_D": 4.04, "ωB97M-V_SMD_solvation_energy_kJ_per_mol": -847.9, "B3LYP-D4_zero_point_energy_kJ_per_mol": 493.9, "symmetry_number": 3, "searched": {"relaxations by the learned potential": 704, "constitutions ranked by DFT": 20, "forms that DFT began to relax": 17}, "other_forms": [{"form": "[Ni(NH₃)₃(H₂O)₂]²⁺", "spin": "triplet", "shape": "square pyramidal", "donors": {"NH₃": 3, "H₂O": 2}, "free_energy_above_it_with_no_outer_waters_kJ_per_mol": {"ωB97M-V": 22.2, "PBE0-D3(BJ)": 17.6, "r²SCAN-D4": 24.4, "LC-ωPBE-D3(BJ)": 15.8}}], "B3LYP-D4_harmonic_wavenumbers_cm⁻¹": "38 73 78 83 100 110 116 127 148 150 156 166 174 175 176 238 240 304 359 360 383 423 425 433 530 533 535 565 577 581 602 603 615 1200 1202 1207 1578 1582 1584 1588 1589 1590 1592 1593 1594 3451 3451 3453 3563 3563 3563 3566 3566 3566 3754 3755 3756 3829 3830 3830", "B3LYP-D4_atoms_Å": "Ni 0.000 0.000 0.000; N 1.260 0.185 1.658; H 1.663 1.123 1.726; H 2.046 -0.469 1.623; H 0.775 0.012 2.542; N 1.572 0.161 -1.370; H 1.291 -0.127 -2.311; H 1.924 1.119 -1.452; H 2.372 -0.422 -1.112; N 0.058 -2.090 0.025; H 1.015 -2.453 0.043; H -0.395 -2.504 -0.793; H -0.416 -2.473 0.846; O -1.726 0.045 1.303; O -0.315 2.137 -0.101; O -1.480 -0.056 -1.576; H -1.652 -0.515 2.092; H -2.524 -0.267 0.847; H -0.818 2.462 0.663; H 0.495 2.672 -0.114; H -1.292 -0.683 -2.293; H -1.561 0.808 -2.011", "its_clusters_with_outer_waters": [{"hydrogen_bonds_given_to_the_outer_waters": 7, "hydrogen_bonds_taken_from_them": 3, "ωB97M-V_charge_on_them_e": 0.25, "B3LYP-D4_bonds_to_the_centre_Å": {"NH₃": [2.1, 2.101, 2.108], "H₂O": [2.152, 2.157, 2.166]}, "ωB97M-V_chemical_potential_less_that_with_no_outer_waters_kJ_per_mol": 0.6}], "the_first_cluster's_B3LYP-D4_atoms_Å": "Ni 0.000 0.000 0.000; N 1.415 0.424 1.493; H 1.771 1.379 1.410; H 2.227 -0.196 1.452; H 1.019 0.339 2.432; N 1.363 0.275 -1.574; H 1.608 -0.607 -2.028; H 0.977 0.880 -2.302; H 2.237 0.708 -1.270; N 0.384 -2.069 0.128; H 1.377 -2.282 0.013; H -0.117 -2.606 -0.584; H 0.105 -2.454 1.033; O -1.619 -0.177 1.429; O -0.490 2.099 -0.074; O -1.542 -0.446 -1.433; H -1.367 -0.013 2.373; H -2.025 -1.063 1.363; H -0.706 2.453 0.826; H 0.288 2.635 -0.386; H -1.233 -0.996 -2.199; H -1.992 0.354 -1.781; O -3.908 1.213 0.665; H -3.660 1.565 -0.219; H -3.086 0.760 0.969; O 1.614 3.560 -0.886; H 2.470 3.095 -0.702; H 1.606 3.706 -1.844; O 4.881 0.749 -2.393; H 5.521 0.070 -2.123; H 4.150 0.249 -2.789; O -1.077 3.045 2.435; H -2.048 3.265 2.441; H -0.616 3.863 2.674; O -3.762 3.352 2.367; H -3.913 2.613 1.723; H -4.084 4.150 1.921; O -5.424 -1.073 0.298; H -5.931 -1.244 1.106; H -4.973 -0.208 0.454; O -1.994 -4.182 -1.710; H -2.395 -3.612 -1.009; H -1.419 -4.802 -1.236; O -0.684 -2.280 -3.206; H -1.055 -2.285 -4.101; H -1.130 -3.030 -2.736; O -2.659 2.035 -1.678; H -1.849 2.273 -1.162; H -2.772 2.715 -2.359; O -0.750 0.712 3.816; H -1.320 0.662 4.598; H -0.854 1.631 3.467; O -2.930 -2.295 0.064; H -3.870 -2.019 0.163; H -2.539 -1.606 -0.523; O 3.986 2.324 -0.311; H 3.953 1.772 0.485; H 4.317 1.728 -1.025"}], "run_times": ["a search by a learned potential (OrbMol-v2, with a cheap continuum), with single points by B3LYP-D4 in C-PCM water in PySCF, 6 runs (3 to 22 atoms): 18 to 365 s each on 8 vCPUs (AMD EPYC, Intel Xeon).", "relaxation of the likeliest forms by B3LYP-D4 in C-PCM water, in PySCF, 5 runs (18 to 22 atoms): 295 to 865 s each on 8 vCPUs (AMD EPYC, Intel Xeon).", "a search by a learned potential (OrbMol-v2, with a cheap continuum), with single points and forces by B3LYP-D4 in C-PCM water in PySCF, 4 runs (21 to 22 atoms): 236 to 511 s each on 8 vCPUs (AMD EPYC, Intel Xeon).", "relaxation of the likeliest forms by B3LYP-D4 in C-PCM water, in PySCF, 3 runs (3 to 16 atoms): 17 to 138 s each on 4 vCPUs (AMD EPYC, Intel Xeon).", "vibrations by B3LYP-D4 in C-PCM water, in PySCF, 2 runs (3 to 4 atoms): 5 to 7 s each on 4 vCPUs (AMD EPYC).", "def2-TZVPD single points in PySCF, in four functionals in SMD water, and in ωB97M-V also in C-PCM and a vacuum, 15 runs (3 to 22 atoms): 11 to 684 s each on 4 vCPUs (AMD EPYC, Intel Xeon).", "vibrations by B3LYP-D4 in C-PCM water, in PySCF, 3 runs (19 to 22 atoms): 294 to 550 s each on 16 vCPUs (AMD EPYC).", "a search of outer waters by a learned potential (OrbMol-v2, with a cheap continuum), 5 runs (40 to 58 atoms): 514 to 668 s each on 32 vCPUs (AMD EPYC, Intel Xeon).", "relaxation with outer waters by B3LYP-D4 in C-PCM water, in PySCF, 5 runs (40 to 58 atoms): 252 to 1,678 s each on 16 vCPUs (AMD EPYC, Intel Xeon).", "vibrations with outer waters by B3LYP-D4 in C-PCM water, in PySCF, 9 runs (40 to 58 atoms): 763 to 2,623 s each on 32 vCPUs (AMD EPYC, Intel Xeon).", "def2-TZVPD single points in PySCF, in three functionals in SMD water, 2 runs (57 to 58 atoms): 1,593 to 1,849 s each on 16 vCPUs (AMD EPYC, Intel Xeon).", "def2-TZVPD single points in PySCF, in three functionals in SMD water, 3 runs (40 atoms): 663 to 699 s each on 8 vCPUs (AMD EPYC)."]}